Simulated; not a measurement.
{"formula": "TiSiO4", "space_group": "F-43m", "property": "surface energy and band edges", "of": {"face": "(1 1 0)", "termination": "O, with TiSiO2 at 1.47 Å beneath it as cut"}, "method": {"name": "r²SCAN on a slab, with HSE06 for the band edges that are marked so", "program": "dft", "known_error": "In our tests on ten faces, ionisation energies were on average 0.4 eV off in HSE06 and 0.8 in r²SCAN, and up to 1.1 and 1.7 too low (MgO), and seven faces' affinities 0.3 and 0.4 eV off on average, and up to 0.9 and 1.2; the surface energy is untested."}, "notes": ["The band edges are the crystal's own, and leave out the face's states in the gap.", "The cut isn't flat, but goes round some atoms.", "The cut breaks 4.5 Si–O (1.62 Å) bonds per nm², for the two new faces together.", "The slab is bare and stoichiometric. A learned potential (PET-OMat) chose its cut and starting positions, from which r²SCAN relaxed it, with its middle held. A reconstruction may have been missed.", "The remaining notes are on the crystal's structure and ground state.", "In a wide-gap oxide of Ti, V, Nb, Ta, Mo or W, the gap in r²SCAN is typically 0 to 15% below the measured edge of absorption, by our tests."], "values": {"surface_energy_J_per_m2": 1.3, "ionisation_energy_eV": 9.32, "electron_affinity_eV": 4.74, "ionisation_energy_hse06_eV": 10.15, "electron_affinity_hse06_eV": 4.29, "gap_at_face_eV": 3.49, "filled_surface_states_above_valence_top_eV": 0.96, "empty_surface_states_below_conduction_bottom_eV": 0.13, "tensile_surface_stress_averaged_over_directions_N_per_m": -0.5, "outer_atoms_move_out_from_slab_middle_A": {"O": -0.08}}, "structure": {"cell": {"a": 7.89}, "sites": [["Ti", "4a", 0, 0, 0], ["Si", "4c", 0.25, 0.25, 0.25], ["O", "16e", 0.1316, 0.1316, 0.1316]], "relaxed_in": "r²SCAN", "starting_structure": "a calculated one from the Alexandria database", "slab": {"atoms": 42, "thickness_A": 19.5, "surface_cell": {"a": 5.58, "b": 7.89, "gamma": 90.0}}}, "ground_state": {"method": "r²SCAN", "program": "dft", "energy_above_hull_meV_per_atom": 85, "magnetic_order": "none"}, "run_times": {"this_property": ["The learned potential PET-OMat, first guess at the structure, which DFT may not use (6 atoms): 10 s on 4 vCPUs (Intel Xeon).", "The learned potential PET-OMat, screening and relaxations of candidate slabs, 3 runs (at most 128 atoms): from 81 s (1 face) to 5.6 min (7 faces) on 16 vCPUs (AMD EPYC), summing to 9.2 min.", "r²SCAN relaxation in a fixed cell, 2 runs (cell with vacuum): 1.9 min (30 atoms, 9 k-points, 9 steps) and 3.3 min (36 atoms, 6 k-points, 12 steps) on 4 vCPUs (Intel Xeon).", "r²SCAN relaxation in a fixed cell (48 atoms, 9 k-points, cell with vacuum, 31 steps): 2.9 min on 16 vCPUs (AMD EPYC).", "r²SCAN single point, 6 runs: from 5 s (6 atoms, 108 k-points) to 90 s (36 atoms, 18 k-points, cell with vacuum) on 4 vCPUs (AMD EPYC), summing to 3.0 min.", "r²SCAN relaxation in a fixed cell, 3 runs (cell with vacuum): from 25 s (42 atoms, 9 k-points, 7 steps) to 67 s (72 atoms, 9 k-points, 6 steps) on 16 vCPUs (AMD EPYC), summing to 2.6 min.", "r²SCAN single point, 8 runs: from 14 s (42 atoms, 12 k-points, cell with vacuum) to 1.8 min (60 atoms, 60 k-points, cell with vacuum) on 16 vCPUs (AMD EPYC), summing to 5.5 min.", "r²SCAN single point, 3 runs: from 13 s (12 atoms, 72 k-points) to 52 s (36 atoms, 6 k-points, cell with vacuum) on 4 vCPUs (AMD EPYC), summing to 92 s.", "r²SCAN single point with band energies, 3 runs (cell with vacuum): from 41 s (42 atoms, 12 k-points, bands at 22 k-points) to 81 s (72 atoms, 9 k-points, bands at 20 k-points) on 16 vCPUs (AMD EPYC), summing to 3.3 min.", "r²SCAN single point with band energies (6 atoms, 4×4×4 k-mesh, bands at 1 k-point): 5 s on 4 vCPUs (AMD EPYC).", "HSE06 single point (6 atoms, 4×4×4 k-mesh): 5 s on 16 vCPUs (AMD EPYC).", "HSE06 single point, 3 runs (cell with vacuum): from 42 s (30 atoms, 6 k-points) to 57 s (36 atoms, 6 k-points) on 16 vCPUs (AMD EPYC), summing to 2.6 min.", "Together these used 7.7 vCPU-hours.", "These runs were for 3 cuts of its faces together."]}}